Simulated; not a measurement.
{"formula": "K4Ce3AcSe8", "space_group": "R-3m", "property": "relaxed structure and formation energy", "method": {"name": "r²SCAN+rVV10", "program": "dft", "known_error": "On compounds with a large volume per atom in our tests, it missed measured formation enthalpies by 0.06 eV per atom and volumes by 1.7% on average."}, "notes": ["A learned potential took the relaxation's first steps, and DFT finished it. No distortion of lower symmetry was looked for, except any that an order of spins or orbitals brings, so the crystal may be unstable against one.", "The values with spin–orbit coupling rest on a further run, with no atom moved and the spins started along c. All the others leave it out.", "The hull is built from a list of measured and predicted phases of these elements, in the same method. Most of those were relaxed by a learned potential and then loosely by DFT, which in a few left the potential's cell as it was.", "A label such as K1 counts that element's sites, in the structure's order.", "The formation energy is relative to bcc K, fcc Ce, fcc Ac and trigonal Se.", "Our list of phases has no other structure of this formula, so none was compared.", "r²SCAN leaves the 4f electron of trivalent Ce at the Fermi level, which can make an insulator a metal. A partly filled 4f shell has several states in r²SCAN, and a calculation can end in one that is up to 0.1 eV per atom above the lowest.", "Actinium has no stable isotope, so this crystal is radioactive.", "r²SCAN+rVV10 can choose the wrong magnetic order, or give one to a crystal that really has none.", "The moment on Ce is the spin alone, without the orbital moment, which opposes the spin and is usually larger."], "caution": "Some of these results are doubtful; see the notes after them.", "values": {"formation_energy_eV_per_atom": -2.04, "energy_above_hull_meV_per_atom": 4, "cohesive_energy_eV_per_atom": 4.68, "band_gap_eV": 0.98, "density_g_per_cm3": 4.68, "volume_Å3_per_atom": 31.83, "magnetic_order": "ferrimagnetic", "kind_of_order_is_decided_in_this_method": false, "net_moment_μB_per_formula_unit": 1.0, "formation_energy_with_spin_orbit_eV_per_atom": -2.038, "band_gap_with_spin_orbit_eV": 0.91, "dimensions_of_bonding": 3, "is_polar": false, "nearest_neighbours_Å": {"Ce–Se": 3.0, "Ac–Se": 3.09, "K–Se": 3.27}, "neighbours": {"K1": "6 Se at 3.27 Å [KSe₆ octahedron, angles 82 to 98°]", "K2": "6 Se at 3.35 Å [KSe₆ octahedron, angles 82 to 98°]", "Ce": "6 Se (4 at 3.00 and 2 at 3.01 Å) [CeSe₆ octahedron, angles 85 to 95°]", "Ac": "6 Se at 3.09 Å [AcSe₆ octahedron, angles 86 to 94°]", "Se1": "3 Ce at 3.01 Å and 3 K at 3.35 Å", "Se2": "2 Ce at 3.00 Å, 1 Ac at 3.09 Å and 3 K (1 at 3.27 and 2 at 3.35 Å)"}, "lowest_mixture_of_other_formulas": [{"formula": "KCeSe2", "space_group": "R-3m", "share_of_atoms": 0.75, "formation_energy_eV_per_atom": -2.028, "structure_is_by_analogy": true}, {"formula": "KAcSe2", "space_group": "R-3m", "share_of_atoms": 0.25, "formation_energy_eV_per_atom": -2.096, "structure_is_by_analogy": true}], "energy_above_that_mixture_meV_per_atom": 4}, "structure": {"cell": {"a": 8.831, "c": 22.626}, "sites": [["K", "3a", 0, 0, 0], ["K", "9e", 0.5, 0, 0], ["Ce", "9d", 0.5, 0, 0.5], ["Ac", "3b", 0, 0, 0.5], ["Se", "6c", 0, 0, 0.2375], ["Se", "18h", 0.1622, 0.8378, 0.0943]], "relaxed_in": "r²SCAN+rVV10", "before_relaxation": {"source": "a calculated one from the Alexandria database", "space_group": "R-3m", "cell": {"a": 8.876, "c": 23.026}, "sites": [["K", "3a", 0, 0, 0], ["K", "9e", 0.5, 0, 0], ["Ce", "9d", 0.5, 0, 0.5], ["Ac", "3b", 0, 0, 0.5], ["Se", "6c", 0, 0, 0.2359], ["Se", "18h", 0.1619, 0.8381, 0.0957]]}}, "notes_on_the_results": {"notes": ["The lowest orders that were compared lie within 1 meV per magnetic atom of each other, so in this method the crystal would order only below about 10 K, if at all, unless other pairs of spins couple more strongly.", "Through its 6 Se, Ce shares edges with 4 Ce and 2 Ac. Through its 6 Se, Ac shares edges with 6 Ce. That count leaves out K.", "The magnetic order is undecided, since the lowest states are too close to rank with confidence.", "Whether the band gap is direct is left open, since the calculated cell is nearly 4 copies of a smaller one, whose bands it folds together.", "Beside the open 4f shell of trivalent Ce, the gap in r²SCAN+rVV10 usually opens at the 4f levels, and one of this size was typically a third of HSE06's in our tests."]}, "run_times": {"relaxation_and_ground_state": ["The learned potential PET-MAD, first guess at the structure, which DFT may not use (16 atoms): 11 s on 4 vCPUs (AMD EPYC).", "r²SCAN+rVV10 single point, 2 runs (16 atoms): 3.2 min (50 k-points, light settings) and 4.6 min (25 k-points, spin-polarised) on 4 vCPUs (Intel Xeon).", "r²SCAN+rVV10 single point, 9 runs (spin-polarised): from 31 s (16 atoms, 50 k-points, light settings) to 11 min (32 atoms, 54 k-points) on 16 vCPUs (Intel Xeon), summing to 34 min.", "r²SCAN+rVV10 relaxation (16 atoms, 50 k-points, spin-polarised, 5 steps): 4.2 min on 16 vCPUs (Intel Xeon).", "r²SCAN+rVV10 single point with band energies, 3 runs (16 atoms, spin-polarised): from 2.4 min (3×3×3 k-mesh, bands at 15 k-points) to 6.5 min (108 k-points, bands at 16 k-points) on 16 vCPUs (Intel Xeon), summing to 14 min.", "r²SCAN+rVV10+SOC single point with band energies (16 atoms, 3×3×3 k-mesh, bands at 15 k-points): 15 min on 16 vCPUs (Intel Xeon).", "Together these used 18 vCPU-hours."]}}